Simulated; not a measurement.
{"formula": "KBiGeTe3", "space_group": "P3m1", "property": "refractive index and optical absorption", "method": {"name": "r²SCAN with spin–orbit coupling, by independent particles, with the shift that would give HSE06's gap without the coupling, and without excitons, local fields or phonons", "program": "dft", "known_error": "In our tests it missed 15 measured gaps of compounds of Tl, Pb or Bi by 0.4 eV on average, mostly too low, and eight refractive indices were 4% too high."}, "notes": ["Each transition is smeared by 0.1 eV, which limits how well an onset is placed.", "The remaining notes are on the crystal's structure and ground state.", "The ground state's two gaps alone don't show whether spin–orbit coupling has inverted the bands.", "Without spin–orbit coupling, the gap in r²SCAN+rVV10 of a compound of Pb, Bi or Po can be far wider than the real one, as it is in PbTe and Bi₂Te₃.", "With spin–orbit coupling a gap in r²SCAN+rVV10 is usually too narrow, unless the bands are inverted, so it needn't be nearer the real one than the gap without."], "structure": {"cell": {"a": 4.393, "c": 11.84}, "sites": [["K", "1a", 0, 0, 0], ["Bi", "1b", "1/3", "2/3", 0.3575], ["Ge", "1c", "2/3", "1/3", 0.6764], ["Te", "1a", 0, 0, 0.5131], ["Te", "1b", "1/3", "2/3", 0.7967], ["Te", "1c", "2/3", "1/3", 0.2017]], "relaxed_in": "r²SCAN+rVV10", "starting_structure": "a calculated one, made by putting other elements into a structure from the Materials Project or the Crystallography Open Database and relaxing it with the learned potential PET-OMat"}, "values": {"refractive_index_at_long_wavelengths": 4.38, "electronic_permittivity": 19.2, "refractive_index_at_589_nm": 5.42, "refractive_index_at_589_nm_by_polarisation": {"across c": 5.41, "along c": 5.59}, "birefringence_at_long_wavelengths": 0.737, "birefringence_at_589_nm": 0.175, "abbe_number": null, "onset_of_direct_absorption_at_1_per_μm_eV": 0.92, "onset_above_band_gap_eV": 0.33, "onset_of_direct_absorption_at_10_per_μm_eV": 1.15, "direct_absorption_at_589_nm_per_μm": 54, "efficiency_of_an_ideal_solar_cell_0.5_μm_thick_by_direct_absorption_percent": 14.8}, "ground_state": {"method": "r²SCAN+rVV10", "program": "dft", "energy_above_hull_meV_per_atom": 35, "magnetic_order": "none"}, "notes_on_the_results": {"notes": ["Every transition is moved up by 0.24 eV, which without the coupling would make the least direct gap 1.65 eV, as in HSE06. The coupling narrows r²SCAN's least direct gap by 0.74 eV, to 0.67 eV, which the shift makes 0.92 eV. It narrows r²SCAN's band gap by 0.83 eV, and the same change turns the 1.41 eV in HSE06 into 0.58 eV.", "Some polarisation reaches 1 per μm at 0.92 eV, and at 1.06 eV all of them do, a spread of 0.15 eV. By axis, it is first reached at 0.92 eV across c and 1.06 eV along c.", "Up to 8 eV, the mean ε₂, smoothed by 0.1 eV, has a peak of 29 at 2.3 eV.", "Light of 589 nm lies above the direct gap, so the index there is the real part of a complex one, which we haven't tested and which can change fast with the wavelength. The mean index doesn't rise from 656 nm to 486, where it is 5.30 and 3.76, so it has no Abbe number.", "Sunlight (AM1.5G) offers 63.2 mA/cm² above the band gap of 0.58 eV, of which a film 500 nm thick on a mirror, with no reflection at its front, absorbs 51.8 by direct transitions. With only the radiative loss of a perfect absorber with that gap, a film's efficiency would be 14.8%.", "Without the coupling, by the same functional and shift, absorption would reach 1 per μm at 1.65 eV, which is 0.24 eV above its band gap of 1.41 eV; at 589 nm the absorption would be 33 per μm and the index 6.08; a film's efficiency would be 24.4%."]}, "run_times": {"this_property": ["r²SCAN single point, 2 runs (6 atoms): 9 s (54 k-points) and 17 s (243 k-points) on 4 vCPUs (Intel Xeon).", "r²SCAN single point with band energies, 4 runs (6 atoms, 54 k-points): from 13 s (bands at 15 k-points) to 27 s (bands at 58 k-points) on 4 vCPUs (Intel Xeon), summing to 76 s.", "HSE06 single point with band energies (6 atoms, 72 k-points, bands at 2 k-points): 23 s on 16 vCPUs (AMD EPYC).", "r²SCAN+SOC single point with band energies (6 atoms, 54 k-points, with a search for the band edges over many further k-points): 20 s on 16 vCPUs (Intel Xeon).", "r²SCAN+SOC single point with independent-particle optics (6 atoms, 243 k-points, 6,561-point k-mesh for the optics, 156 bands): 9.4 min on 16 vCPUs (Intel Xeon).", "r²SCAN single point with independent-particle optics (6 atoms, 243 k-points, 6,561-point k-mesh for the optics, 78 bands): 2.2 min on 16 vCPUs (Intel Xeon).", "r²SCAN single point with independent-particle optics (6 atoms, 144 k-points, 78 bands, k·p interpolation between the k-points): 52 s on 4 vCPUs (Intel Xeon).", "Together these used 3.5 vCPU-hours."]}}